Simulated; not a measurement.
{"material": "amorphous Zr₀.₆La₀.₄O₁.₈ on 4H-SiC", "family": "amorphous insulators on GaN and silicon carbide", "design": {"channel": "4H-SiC", "host": "Zr", "guest": "La", "share": 0.4, "nitrogen": 0}, "what": "one periodic stack of amorphous Zr₀.₆La₀.₄O₁.₈ and 4H-SiC(0001), with two interfaces", "formula": "La12Zr18C120H24O66Si120", "method": "Quenched from the melt with the learned potential PET-MAD, and partly relaxed in r²SCAN with the channel's inner planes held. The barriers use this stack's line-up, HSE06 edges for the channel, and dielectric-dependent PBE0 edges for the vibrating glass. The channel is two mirrored halves, whose backs are capped with hydrogen and face each other across a gap.", "check_against_measurements": {"summary": "Barriers for holes were compared with 18 photoemission values from three groups, mostly of simple oxides on GaN. A change of insulator within one group's values was 0.63 eV off, against 1.03 eV for predicting no change, but among the metal oxides alone it was hardly better than predicting no change. Barriers for electrons failed the same check (1.6 eV off, no better than no change), and oxynitrides, the interface's own dipole and the other properties are unchecked.", "properties": {"barrier for holes": {"bar": "missed, with an error in a change of 0.63 eV, where 0.5 was allowed and predicting no change gives 1.03", "least_change_taken_as_resolved": "0.65 eV"}}, "failed": {"barrier for electrons": "an error in a change of 1.63 eV, against a bar of 0.50 and 1.60 for predicting no change"}}, "known_limit": "Against 12 measured cases on GaN and SiC, ten of this method's conduction edges were within about 0.8 eV, as often high as low. MgO's was about 3 eV too low, and that of an oxide of Al and Ti 1.5 eV too high. So a change in the barrier for electrons between insulators was no better than predicting none.", "caveats": ["By our own rule, a cell is partly crystallised if its cations' strongest Bragg peak is over half a perfect crystal's. Glassy ones have 0.15 to 0.4 of it, and some lie between.", "The hybrid's gaps of these glasses can miss those of real films by about 2 eV either way. Silica's is 9.9 eV against a measured 8.9 (Afanas'ev and Stesmans, 2000), and MgO's barriers on GaN are 2.3 eV for holes and 0.1 for electrons, against a measured 1.2 and 2.8 (Supardan and colleagues, 2019)."], "quench_ps": 13.8, "partly_crystallised": false, "strongest_bragg_peak_of_the_cations": 0.33, "barriers_ev": {"electrons": 0.168, "holes": 2.227}, "r2scan_gap_at_one_k_point_ev": 2.615, "largest_force_left_ev_angstrom": 0.176, "structure_from_learned_potential": {"lattice_angstrom": [[9.228, 5.328, 0.0], [-9.228, 5.328, 0.0], [0.0, 0.0, 43.406]], "sites_fractional": [["Si", 0.999, 0.5031, 0.6301], ["Si", 0.1698, 0.8392, 0.6311], ["Si", 0.0012, 0.0017, 0.6316], ["Si", 0.1656, 0.3351, 0.6322], ["Si", 0.3346, 0.6678, 0.6323], ["Si", 0.3337, 0.1701, 0.631], ["Si", 0.4989, 0.5016, 0.6315], ["Si", 0.6671, 0.8339, 0.6313], ["Si", 0.4991, 0.0026, 0.6309], ["Si", 0.6677, 0.3357, 0.6309], ["Si", 0.8319, 0.6676, 0.6301], ["Si", 0.8358, 0.1675, 0.6313], ["C", 0.1688, 0.6701, 0.6177], ["C", 0.3348, 0.0036, 0.6163], ["C", 0.1664, 0.1688, 0.6172], ["C", 0.3326, 0.5013, 0.6173], ["C", 0.5006, 0.8351, 0.6176], ["C", 0.501, 0.336, 0.6172], ["C", 0.6657, 0.6682, 0.6166], ["C", 0.8333, 0.0005, 0.6173], ["C", 0.668, 0.1676, 0.6174], ["C", 0.8324, 0.5019, 0.616], ["C", 0.0008, 0.8347, 0.617], ["C", 0.9994, 0.3348, 0.6169], ["Si", 0.1673, 0.6673, 0.5736], ["Si", 0.3335, 0.0005, 0.5731], ["Si", 0.1665, 0.1671, 0.5736], ["Si", 0.333, 0.5002, 0.5737], ["Si", 0.5, 0.8334, 0.5736], ["Si", 0.5001, 0.3339, 0.5735], ["Si", 0.6662, 0.6669, 0.5732], ["Si", 0.8332, 0.0001, 0.5734], ["Si", 0.667, 0.1667, 0.5734], ["Si", 0.8329, 0.5002, 0.5729], ["Si", 0.0003, 0.8337, 0.5734], ["Si", 0.9998, 0.3333, 0.5734], ["C", 0.1667, 0.5, 0.559], ["C", 0.3333, 0.8333, 0.559], ["C", 0.1667, 1.0, 0.559], ["C", 0.3333, 0.3333, 0.559], ["C", 0.5, 0.6667, 0.559], ["C", 0.5, 0.1667, 0.559], ["C", 0.6667, 0.5, 0.559], ["C", 0.8333, 0.8333, 0.559], ["C", 0.6667, 1.0, 0.559], ["C", 0.8333, 0.3333, 0.559], ["C", 0.0, 0.6667, 0.559], ["C", 0.0, 0.1667, 0.559], ["Si", 0.1667, 0.5, 0.5153], ["Si", 0.3333, 0.8333, 0.5153], ["Si", 0.1667, 1.0, 0.5153], ["Si", 0.3333, 0.3333, 0.5153], ["Si", 0.5, 0.6667, 0.5153], ["Si", 0.5, 0.1667, 0.5153], ["Si", 0.6667, 0.5, 0.5153], ["Si", 0.8333, 0.8333, 0.5153], ["Si", 0.6667, 1.0, 0.5153], ["Si", 0.8333, 0.3333, 0.5153], ["Si", 0.0, 0.6667, 0.5153], ["Si", 0.0, 0.1667, 0.5153], ["C", 0.1667, 0.6667, 0.5008], ["C", 0.3333, 0.0, 0.5008], ["C", 0.1667, 0.1667, 0.5008], ["C", 0.3333, 0.5, 0.5008], ["C", 0.5, 0.8333, 0.5008], ["C", 0.5, 0.3333, 0.5008], ["C", 0.6667, 0.6667, 0.5008], ["C", 0.8333, 0.0, 0.5008], ["C", 0.6667, 0.1667, 0.5008], ["C", 0.8333, 0.5, 0.5008], ["C", 0.0, 0.8333, 0.5008], ["C", 0.0, 0.3333, 0.5008], ["Si", 0.1667, 0.6667, 0.4573], ["Si", 0.3333, 0.0, 0.4573], ["Si", 0.1667, 0.1667, 0.4573], ["Si", 0.3333, 0.5, 0.4573], ["Si", 0.5, 0.8333, 0.4573], ["Si", 0.5, 0.3333, 0.4573], ["Si", 0.6667, 0.6667, 0.4573], ["Si", 0.8333, 0.0, 0.4573], ["Si", 0.6667, 0.1667, 0.4573], ["Si", 0.8333, 0.5, 0.4573], ["Si", 0.0, 0.8333, 0.4573], ["Si", 0.0, 0.3333, 0.4573], ["C", 1.0, 0.5, 0.4429], ["C", 0.1667, 0.8333, 0.4429], ["C", 0.0, 0.0, 0.4429], ["C", 0.1667, 0.3333, 0.4429], ["C", 0.3333, 0.6667, 0.4429], ["C", 0.3333, 0.1667, 0.4429], ["C", 0.5, 0.5, 0.4429], ["C", 0.6667, 0.8333, 0.4429], ["C", 0.5, 1.0, 0.4429], ["C", 0.6667, 0.3333, 0.4429], ["C", 0.8333, 0.6667, 0.4429], ["C", 0.8333, 0.1667, 0.4429], ["Si", 1.0, 0.5, 0.3993], ["Si", 0.1667, 0.8333, 0.3993], ["Si", 0.0, 0.0, 0.3993], ["Si", 0.1667, 0.3333, 0.3993], ["Si", 0.3333, 0.6667, 0.3993], ["Si", 0.3333, 0.1667, 0.3993], ["Si", 0.5, 0.5, 0.3993], ["Si", 0.6667, 0.8333, 0.3993], ["Si", 0.5, 1.0, 0.3993], ["Si", 0.6667, 0.3333, 0.3993], ["Si", 0.8333, 0.6667, 0.3993], ["Si", 0.8333, 0.1667, 0.3993], ["C", 0.1667, 0.6667, 0.3848], ["C", 0.3333, 0.0, 0.3848], ["C", 0.1667, 0.1667, 0.3848], ["C", 0.3333, 0.5, 0.3848], ["C", 0.5, 0.8333, 0.3848], ["C", 0.5, 0.3333, 0.3848], ["C", 0.6667, 0.6667, 0.3848], ["C", 0.8333, 0.0, 0.3848], ["C", 0.6667, 0.1667, 0.3848], ["C", 0.8333, 0.5, 0.3848], ["C", 0.0, 0.8333, 0.3848], ["C", 0.0, 0.3333, 0.3848], ["H", 0.1667, 0.6667, 0.3601], ["H", 0.3333, 0.0, 0.3601], ["H", 0.1667, 0.1667, 0.3601], ["H", 0.3333, 0.5, 0.3601], ["H", 0.5, 0.8333, 0.3601], ["H", 0.5, 0.3333, 0.3601], ["H", 0.6667, 0.6667, 0.3601], ["H", 0.8333, 0.0, 0.3601], ["H", 0.6667, 0.1667, 0.3601], ["H", 0.8333, 0.5, 0.3601], ["H", 0.0, 0.8333, 0.3601], ["H", 0.0, 0.3333, 0.3601], ["Si", 0.9971, 0.4992, 0.0015], ["Si", 0.1674, 0.8329, 0.999], ["Si", 0.0031, 0.9959, 0.9995], ["Si", 0.1704, 0.334, 0.0002], ["Si", 0.3364, 0.668, 0.0017], ["Si", 0.3381, 0.1701, 0.999], ["Si", 0.5026, 0.5056, 0.9992], ["Si", 0.675, 0.8384, 0.999], ["Si", 0.5002, 0.9982, 0.9986], ["Si", 0.6674, 0.3306, 0.0003], ["Si", 0.835, 0.6657, 0.9987], ["Si", 0.8378, 0.1662, 0.0011], ["C", 0.1668, 0.6669, 0.0142], ["C", 0.3344, 0.0002, 0.0134], ["C", 0.1693, 0.1665, 0.0133], ["C", 0.3349, 0.5005, 0.0149], ["C", 0.5044, 0.835, 0.0139], ["C", 0.5027, 0.3362, 0.0137], ["C", 0.6708, 0.6695, 0.0136], ["C", 0.8395, 0.0013, 0.0148], ["C", 0.6673, 0.1639, 0.014], ["C", 0.8318, 0.4988, 0.0145], ["C", 0.0016, 0.8304, 0.0142], ["C", 0.0033, 0.3351, 0.0148], ["Si", 0.1665, 0.667, 0.0581], ["Si", 0.3334, 0.0, 0.0575], ["Si", 0.1671, 0.1666, 0.0576], ["Si", 0.3337, 0.4999, 0.0582], ["Si", 0.5012, 0.834, 0.0578], ["Si", 0.5004, 0.3339, 0.0576], ["Si", 0.6676, 0.6673, 0.0575], ["Si", 0.8343, 0.9999, 0.058], ["Si", 0.6662, 0.1657, 0.0579], ["Si", 0.8327, 0.5, 0.0581], ["Si", 0.0001, 0.8327, 0.0578], ["Si", 0.0007, 0.3337, 0.0583], ["C", 0.1667, 0.5, 0.0724], ["C", 0.3333, 0.8333, 0.0724], ["C", 0.1667, 1.0, 0.0724], ["C", 0.3333, 0.3333, 0.0724], ["C", 0.5, 0.6667, 0.0724], ["C", 0.5, 0.1667, 0.0724], ["C", 0.6667, 0.5, 0.0724], ["C", 0.8333, 0.8333, 0.0724], ["C", 0.6667, 1.0, 0.0724], ["C", 0.8333, 0.3333, 0.0724], ["C", 0.0, 0.6667, 0.0724], ["C", 0.0, 0.1667, 0.0724], ["Si", 0.1667, 0.5, 0.116], ["Si", 0.3333, 0.8333, 0.116], ["Si", 0.1667, 1.0, 0.116], ["Si", 0.3333, 0.3333, 0.116], ["Si", 0.5, 0.6667, 0.116], ["Si", 0.5, 0.1667, 0.116], ["Si", 0.6667, 0.5, 0.116], ["Si", 0.8333, 0.8333, 0.116], ["Si", 0.6667, 1.0, 0.116], ["Si", 0.8333, 0.3333, 0.116], ["Si", 0.0, 0.6667, 0.116], ["Si", 0.0, 0.1667, 0.116], ["C", 0.1667, 0.6667, 0.1305], ["C", 0.3333, 0.0, 0.1305], ["C", 0.1667, 0.1667, 0.1305], ["C", 0.3333, 0.5, 0.1305], ["C", 0.5, 0.8333, 0.1305], ["C", 0.5, 0.3333, 0.1305], ["C", 0.6667, 0.6667, 0.1305], ["C", 0.8333, 0.0, 0.1305], ["C", 0.6667, 0.1667, 0.1305], ["C", 0.8333, 0.5, 0.1305], ["C", 0.0, 0.8333, 0.1305], ["C", 0.0, 0.3333, 0.1305], ["Si", 0.1667, 0.6667, 0.174], ["Si", 0.3333, 0.0, 0.174], ["Si", 0.1667, 0.1667, 0.174], ["Si", 0.3333, 0.5, 0.174], ["Si", 0.5, 0.8333, 0.174], ["Si", 0.5, 0.3333, 0.174], ["Si", 0.6667, 0.6667, 0.174], ["Si", 0.8333, 0.0, 0.174], ["Si", 0.6667, 0.1667, 0.174], ["Si", 0.8333, 0.5, 0.174], ["Si", 0.0, 0.8333, 0.174], ["Si", 0.0, 0.3333, 0.174], ["C", 1.0, 0.5, 0.1884], ["C", 0.1667, 0.8333, 0.1884], ["C", 0.0, 0.0, 0.1884], ["C", 0.1667, 0.3333, 0.1884], ["C", 0.3333, 0.6667, 0.1884], ["C", 0.3333, 0.1667, 0.1884], ["C", 0.5, 0.5, 0.1884], ["C", 0.6667, 0.8333, 0.1884], ["C", 0.5, 1.0, 0.1884], ["C", 0.6667, 0.3333, 0.1884], ["C", 0.8333, 0.6667, 0.1884], ["C", 0.8333, 0.1667, 0.1884], ["Si", 1.0, 0.5, 0.232], ["Si", 0.1667, 0.8333, 0.232], ["Si", 0.0, 0.0, 0.232], ["Si", 0.1667, 0.3333, 0.232], ["Si", 0.3333, 0.6667, 0.232], ["Si", 0.3333, 0.1667, 0.232], ["Si", 0.5, 0.5, 0.232], ["Si", 0.6667, 0.8333, 0.232], ["Si", 0.5, 1.0, 0.232], ["Si", 0.6667, 0.3333, 0.232], ["Si", 0.8333, 0.6667, 0.232], ["Si", 0.8333, 0.1667, 0.232], ["C", 0.1667, 0.6667, 0.2466], ["C", 0.3333, 0.0, 0.2466], ["C", 0.1667, 0.1667, 0.2466], ["C", 0.3333, 0.5, 0.2466], ["C", 0.5, 0.8333, 0.2466], ["C", 0.5, 0.3333, 0.2466], ["C", 0.6667, 0.6667, 0.2466], ["C", 0.8333, 0.0, 0.2466], ["C", 0.6667, 0.1667, 0.2466], ["C", 0.8333, 0.5, 0.2466], ["C", 0.0, 0.8333, 0.2466], ["C", 0.0, 0.3333, 0.2466], ["H", 0.1667, 0.6667, 0.2712], ["H", 0.3333, 0.0, 0.2712], ["H", 0.1667, 0.1667, 0.2712], ["H", 0.3333, 0.5, 0.2712], ["H", 0.5, 0.8333, 0.2712], ["H", 0.5, 0.3333, 0.2712], ["H", 0.6667, 0.6667, 0.2712], ["H", 0.8333, 0.0, 0.2712], ["H", 0.6667, 0.1667, 0.2712], ["H", 0.8333, 0.5, 0.2712], ["H", 0.0, 0.8333, 0.2712], ["H", 0.0, 0.3333, 0.2712], ["La", 0.5175, 0.8037, 0.926], ["Zr", 0.6613, 0.646, 0.6986], ["O", 0.8408, 0.8187, 0.7198], ["O", 0.7423, 0.6041, 0.8374], ["O", 0.6889, 0.8567, 0.9618], ["O", 0.486, 0.1662, 0.7285], ["O", 0.6805, 0.3346, 0.6686], ["La", 0.2418, 0.8492, 0.783], ["O", 0.846, 0.6619, 0.9608], ["O", 0.7705, 0.1137, 0.8266], ["O", 0.5274, 0.5724, 0.7967], ["O", 0.486, 0.9896, 0.9604], ["O", 0.3755, 0.8911, 0.8988], ["O", 0.6838, 0.9903, 0.7203], ["O", 0.0044, 0.1411, 0.7379], ["O", 0.336, 0.1672, 0.6684], ["O", 0.278, 0.6083, 0.903], ["O", 0.1136, 0.9872, 0.7961], ["Zr", 0.5154, 0.3427, 0.747], ["La", 0.2699, 0.4165, 0.875], ["O", 0.722, 0.1145, 0.9069], ["La", 0.7111, 0.0844, 0.7724], ["Zr", 0.1434, 0.4833, 0.8085], ["O", 0.3237, 0.915, 0.8393], ["O", 0.7605, 0.2792, 0.7375], ["La", 0.2317, 0.4753, 0.7111], ["O", 0.1726, 0.3427, 0.9618], ["Zr", 0.1567, 0.5005, 0.9403], ["O", 0.0993, 0.6463, 0.8255], ["O", 0.0082, 0.3442, 0.9127], ["O", 0.0549, 0.6817, 0.8907], ["O", 0.5415, 0.5668, 0.8875], ["Zr", 0.3403, 0.0192, 0.9316], ["Zr", 0.1761, 0.1549, 0.7653], ["O", 0.4785, 0.8923, 0.783], ["O", 0.3068, 0.5998, 0.8406], ["O", 0.5053, 0.5122, 0.6693], ["La", 0.0115, 0.7265, 0.7067], ["La", 0.5788, 0.0653, 0.8625], ["O", 0.3514, 0.1758, 0.961], ["O", 0.1062, 0.2568, 0.7987], ["Zr", 0.2433, 0.729, 0.866], ["O", 0.162, 0.3429, 0.6695], ["Zr", 0.9637, 0.144, 0.8348], ["O", 0.077, 0.1557, 0.8741], ["O", 0.1467, 0.9683, 0.9098], ["O", 0.166, 0.8327, 0.9601], ["Zr", 0.8782, 0.0116, 0.7045], ["Zr", 0.4957, 0.7121, 0.7736], ["La", 0.8538, 0.78, 0.7936], ["O", 0.8439, 0.1707, 0.6705], ["Zr", 0.5442, 0.4035, 0.8203], ["O", 0.5019, 0.676, 0.7255], ["La", 0.2281, 0.0609, 0.8589], ["O", 0.8784, 0.9166, 0.8384], ["O", 0.1788, 0.8563, 0.6689], ["O", 0.3291, 0.6654, 0.9639], ["O", 0.3321, 0.8485, 0.7218], ["O", 0.0007, 0.4968, 0.7231], ["Zr", 0.8684, 0.4714, 0.7613], ["O", 0.8493, 0.1743, 0.9636], ["Zr", 0.4955, 0.8499, 0.6992], ["O", 0.3625, 0.3055, 0.8456], ["O", 0.8466, 0.8117, 0.9041], ["O", 0.4306, 0.1688, 0.8979], ["La", 0.8732, 0.4725, 0.8544], ["O", 0.6731, 0.324, 0.9623], ["O", 0.3264, 0.3376, 0.7368], ["O", 0.9884, 0.5045, 0.6676], ["O", 0.6076, 0.8521, 0.8722], ["O", 0.9889, 0.4956, 0.9625], ["O", 0.6784, 0.4325, 0.7814], ["O", 0.8233, 0.6657, 0.6681], ["O", 0.0055, 0.9813, 0.962], ["O", 0.1793, 0.9985, 0.7335], ["Zr", 0.993, 0.7716, 0.9269], ["Zr", 0.832, 0.3329, 0.694], ["O", 0.994, 0.0014, 0.6691], ["O", 0.3458, 0.6748, 0.6705], ["O", 0.7726, 0.4263, 0.9033], ["Zr", 0.3293, 0.0335, 0.7008], ["La", 0.9403, 0.0743, 0.9235], ["La", 0.558, 0.4094, 0.9247], ["O", 0.9317, 0.3944, 0.794], ["O", 0.2648, 0.599, 0.7714], ["O", 0.6989, 0.5127, 0.7242], ["O", 0.7118, 0.8644, 0.7763], ["Zr", 0.7135, 0.7462, 0.8679], ["O", 0.6358, 0.2989, 0.8404], ["O", 0.6666, 0.8313, 0.6702], ["O", 0.9901, 0.6937, 0.7632], ["Zr", 0.809, 0.2967, 0.9314], ["O", 0.5, 0.5167, 0.962], ["O", 0.0394, 0.3626, 0.8481], ["O", 0.3957, 0.2447, 0.7859], ["O", 0.49, 0.9987, 0.6694]]}, "structure_after_r2scan": {"lattice_angstrom": [[9.228, 5.328, 0.0], [-9.228, 5.328, 0.0], [0.0, 0.0, 43.406]], "sites_fractional": [["Si", 0.9981, 0.5007, 0.6302], ["Si", 0.1681, 0.8369, 0.6317], ["Si", 0.9999, 0.9999, 0.6319], ["Si", 0.1644, 0.3325, 0.6321], ["Si", 0.3323, 0.6648, 0.6321], ["Si", 0.3323, 0.1674, 0.6313], ["Si", 0.4974, 0.4987, 0.6314], ["Si", 0.6662, 0.8318, 0.6314], ["Si", 0.4975, 0.0009, 0.6311], ["Si", 0.6663, 0.3339, 0.6308], ["Si", 0.8314, 0.6653, 0.6305], ["Si", 0.8343, 0.1655, 0.6313], ["C", 0.1672, 0.6681, 0.6177], ["C", 0.3332, 0.0013, 0.6165], ["C", 0.1655, 0.1667, 0.6173], ["C", 0.3315, 0.4991, 0.6172], ["C", 0.4994, 0.8334, 0.6178], ["C", 0.4995, 0.3336, 0.6172], ["C", 0.665, 0.6661, 0.6168], ["C", 0.8324, 0.9988, 0.6174], ["C", 0.6666, 0.1658, 0.6174], ["C", 0.8318, 0.5002, 0.6161], ["C", 0.9995, 0.833, 0.6173], ["C", 0.9985, 0.3329, 0.6168], ["Si", 0.167, 0.667, 0.5737], ["Si", 0.3332, 0.0001, 0.5733], ["Si", 0.1664, 0.1666, 0.5737], ["Si", 0.3328, 0.4997, 0.5737], ["Si", 0.4998, 0.8331, 0.5737], ["Si", 0.4999, 0.3334, 0.5735], ["Si", 0.6662, 0.6665, 0.5733], ["Si", 0.8331, 0.9998, 0.5735], ["Si", 0.6667, 0.1664, 0.5735], ["Si", 0.8328, 0.5, 0.573], ["Si", 0.0001, 0.8333, 0.5736], ["Si", 0.9997, 0.333, 0.5734], ["C", 0.1667, 0.5, 0.559], ["C", 0.3333, 0.8333, 0.559], ["C", 0.1667, 1.0, 0.559], ["C", 0.3333, 0.3333, 0.559], ["C", 0.5, 0.6667, 0.559], ["C", 0.5, 0.1667, 0.559], ["C", 0.6667, 0.5, 0.559], ["C", 0.8333, 0.8333, 0.559], ["C", 0.6667, 1.0, 0.559], ["C", 0.8333, 0.3333, 0.559], ["C", 0.0, 0.6667, 0.559], ["C", 0.0, 0.1667, 0.559], ["Si", 0.1667, 0.5, 0.5153], ["Si", 0.3333, 0.8333, 0.5153], ["Si", 0.1667, 1.0, 0.5153], ["Si", 0.3333, 0.3333, 0.5153], ["Si", 0.5, 0.6667, 0.5153], ["Si", 0.5, 0.1667, 0.5153], ["Si", 0.6667, 0.5, 0.5153], ["Si", 0.8333, 0.8333, 0.5153], ["Si", 0.6667, 1.0, 0.5153], ["Si", 0.8333, 0.3333, 0.5153], ["Si", 0.0, 0.6667, 0.5153], ["Si", 0.0, 0.1667, 0.5153], ["C", 0.1667, 0.6667, 0.5008], ["C", 0.3333, 0.0, 0.5008], ["C", 0.1667, 0.1667, 0.5008], ["C", 0.3333, 0.5, 0.5008], ["C", 0.5, 0.8333, 0.5008], ["C", 0.5, 0.3333, 0.5008], ["C", 0.6667, 0.6667, 0.5008], ["C", 0.8333, 0.0, 0.5008], ["C", 0.6667, 0.1667, 0.5008], ["C", 0.8333, 0.5, 0.5008], ["C", 0.0, 0.8333, 0.5008], ["C", 0.0, 0.3333, 0.5008], ["Si", 0.1667, 0.6667, 0.4573], ["Si", 0.3333, 0.0, 0.4573], ["Si", 0.1667, 0.1667, 0.4573], ["Si", 0.3333, 0.5, 0.4573], ["Si", 0.5, 0.8333, 0.4573], ["Si", 0.5, 0.3333, 0.4573], ["Si", 0.6667, 0.6667, 0.4573], ["Si", 0.8333, 0.0, 0.4573], ["Si", 0.6667, 0.1667, 0.4573], ["Si", 0.8333, 0.5, 0.4573], ["Si", 0.0, 0.8333, 0.4573], ["Si", 0.0, 0.3333, 0.4573], ["C", 1.0, 0.5, 0.4429], ["C", 0.1667, 0.8333, 0.4429], ["C", 0.0, 0.0, 0.4429], ["C", 0.1667, 0.3333, 0.4429], ["C", 0.3333, 0.6667, 0.4429], ["C", 0.3333, 0.1667, 0.4429], ["C", 0.5, 0.5, 0.4429], ["C", 0.6667, 0.8333, 0.4429], ["C", 0.5, 1.0, 0.4429], ["C", 0.6667, 0.3333, 0.4429], ["C", 0.8333, 0.6667, 0.4429], ["C", 0.8333, 0.1667, 0.4429], ["Si", 1.0, 0.5, 0.3993], ["Si", 0.1667, 0.8333, 0.3993], ["Si", 0.0, 0.0, 0.3993], ["Si", 0.1667, 0.3333, 0.3993], ["Si", 0.3333, 0.6667, 0.3993], ["Si", 0.3333, 0.1667, 0.3993], ["Si", 0.5, 0.5, 0.3993], ["Si", 0.6667, 0.8333, 0.3993], ["Si", 0.5, 1.0, 0.3993], ["Si", 0.6667, 0.3333, 0.3993], ["Si", 0.8333, 0.6667, 0.3993], ["Si", 0.8333, 0.1667, 0.3993], ["C", 0.1667, 0.6667, 0.3848], ["C", 0.3333, 0.0, 0.3848], ["C", 0.1667, 0.1667, 0.3848], ["C", 0.3333, 0.5, 0.3848], ["C", 0.5, 0.8333, 0.3848], ["C", 0.5, 0.3333, 0.3848], ["C", 0.6667, 0.6667, 0.3848], ["C", 0.8333, 0.0, 0.3848], ["C", 0.6667, 0.1667, 0.3848], ["C", 0.8333, 0.5, 0.3848], ["C", 0.0, 0.8333, 0.3848], ["C", 0.0, 0.3333, 0.3848], ["H", 0.1667, 0.6667, 0.3601], ["H", 0.3333, 0.0, 0.3601], ["H", 0.1667, 0.1667, 0.3601], ["H", 0.3333, 0.5, 0.3601], ["H", 0.5, 0.8333, 0.3601], ["H", 0.5, 0.3333, 0.3601], ["H", 0.6667, 0.6667, 0.3601], ["H", 0.8333, 0.0, 0.3601], ["H", 0.6667, 0.1667, 0.3601], ["H", 0.8333, 0.5, 0.3601], ["H", 0.0, 0.8333, 0.3601], ["H", 0.0, 0.3333, 0.3601], ["Si", 0.996, 0.4993, 0.0018], ["Si", 0.1635, 0.8306, 0.9996], ["Si", 0.0035, 0.0005, 0.9993], ["Si", 0.1702, 0.3343, 0.0004], ["Si", 0.3328, 0.6658, 0.002], ["Si", 0.3355, 0.1649, 0.9979], ["Si", 0.5009, 0.504, 0.999], ["Si", 0.6751, 0.8382, 0.9997], ["Si", 0.4984, 0.9956, 0.9987], ["Si", 0.6653, 0.3303, 0.0007], ["Si", 0.8337, 0.6666, 0.9998], ["Si", 0.8325, 0.1648, 0.0007], ["C", 0.1646, 0.6657, 0.0148], ["C", 0.3324, 0.9975, 0.0135], ["C", 0.1704, 0.1673, 0.0135], ["C", 0.3347, 0.5005, 0.0152], ["C", 0.5027, 0.8328, 0.014], ["C", 0.4997, 0.334, 0.0131], ["C", 0.6684, 0.668, 0.014], ["C", 0.8381, 0.0027, 0.0149], ["C", 0.6645, 0.1634, 0.0143], ["C", 0.8307, 0.4982, 0.0149], ["C", 0.0001, 0.8328, 0.0144], ["C", 0.0004, 0.3334, 0.0142], ["Si", 0.166, 0.6667, 0.0583], ["Si", 0.3329, 0.9995, 0.0574], ["Si", 0.1677, 0.1667, 0.0574], ["Si", 0.3339, 0.4999, 0.0582], ["Si", 0.5008, 0.8334, 0.0577], ["Si", 0.4995, 0.3333, 0.0573], ["Si", 0.6669, 0.6669, 0.0576], ["Si", 0.8343, 0.0004, 0.058], ["Si", 0.6657, 0.1655, 0.0578], ["Si", 0.8326, 0.4997, 0.0583], ["Si", 0.0, 0.8334, 0.0578], ["Si", 0.0001, 0.3332, 0.058], ["C", 0.1667, 0.5, 0.0724], ["C", 0.3333, 0.8333, 0.0724], ["C", 0.1667, 1.0, 0.0724], ["C", 0.3333, 0.3333, 0.0724], ["C", 0.5, 0.6667, 0.0724], ["C", 0.5, 0.1667, 0.0724], ["C", 0.6667, 0.5, 0.0724], ["C", 0.8333, 0.8333, 0.0724], ["C", 0.6667, 1.0, 0.0724], ["C", 0.8333, 0.3333, 0.0724], ["C", 0.0, 0.6667, 0.0724], ["C", 0.0, 0.1667, 0.0724], ["Si", 0.1667, 0.5, 0.116], ["Si", 0.3333, 0.8333, 0.116], ["Si", 0.1667, 1.0, 0.116], ["Si", 0.3333, 0.3333, 0.116], ["Si", 0.5, 0.6667, 0.116], ["Si", 0.5, 0.1667, 0.116], ["Si", 0.6667, 0.5, 0.116], ["Si", 0.8333, 0.8333, 0.116], ["Si", 0.6667, 1.0, 0.116], ["Si", 0.8333, 0.3333, 0.116], ["Si", 0.0, 0.6667, 0.116], ["Si", 0.0, 0.1667, 0.116], ["C", 0.1667, 0.6667, 0.1305], ["C", 0.3333, 0.0, 0.1305], ["C", 0.1667, 0.1667, 0.1305], ["C", 0.3333, 0.5, 0.1305], ["C", 0.5, 0.8333, 0.1305], ["C", 0.5, 0.3333, 0.1305], ["C", 0.6667, 0.6667, 0.1305], ["C", 0.8333, 0.0, 0.1305], ["C", 0.6667, 0.1667, 0.1305], ["C", 0.8333, 0.5, 0.1305], ["C", 0.0, 0.8333, 0.1305], ["C", 0.0, 0.3333, 0.1305], ["Si", 0.1667, 0.6667, 0.174], ["Si", 0.3333, 0.0, 0.174], ["Si", 0.1667, 0.1667, 0.174], ["Si", 0.3333, 0.5, 0.174], ["Si", 0.5, 0.8333, 0.174], ["Si", 0.5, 0.3333, 0.174], ["Si", 0.6667, 0.6667, 0.174], ["Si", 0.8333, 0.0, 0.174], ["Si", 0.6667, 0.1667, 0.174], ["Si", 0.8333, 0.5, 0.174], ["Si", 0.0, 0.8333, 0.174], ["Si", 0.0, 0.3333, 0.174], ["C", 1.0, 0.5, 0.1884], ["C", 0.1667, 0.8333, 0.1884], ["C", 0.0, 0.0, 0.1884], ["C", 0.1667, 0.3333, 0.1884], ["C", 0.3333, 0.6667, 0.1884], ["C", 0.3333, 0.1667, 0.1884], ["C", 0.5, 0.5, 0.1884], ["C", 0.6667, 0.8333, 0.1884], ["C", 0.5, 1.0, 0.1884], ["C", 0.6667, 0.3333, 0.1884], ["C", 0.8333, 0.6667, 0.1884], ["C", 0.8333, 0.1667, 0.1884], ["Si", 1.0, 0.5, 0.232], ["Si", 0.1667, 0.8333, 0.232], ["Si", 0.0, 0.0, 0.232], ["Si", 0.1667, 0.3333, 0.232], ["Si", 0.3333, 0.6667, 0.232], ["Si", 0.3333, 0.1667, 0.232], ["Si", 0.5, 0.5, 0.232], ["Si", 0.6667, 0.8333, 0.232], ["Si", 0.5, 1.0, 0.232], ["Si", 0.6667, 0.3333, 0.232], ["Si", 0.8333, 0.6667, 0.232], ["Si", 0.8333, 0.1667, 0.232], ["C", 0.1667, 0.6667, 0.2466], ["C", 0.3333, 0.0, 0.2466], ["C", 0.1667, 0.1667, 0.2466], ["C", 0.3333, 0.5, 0.2466], ["C", 0.5, 0.8333, 0.2466], ["C", 0.5, 0.3333, 0.2466], ["C", 0.6667, 0.6667, 0.2466], ["C", 0.8333, 0.0, 0.2466], ["C", 0.6667, 0.1667, 0.2466], ["C", 0.8333, 0.5, 0.2466], ["C", 0.0, 0.8333, 0.2466], ["C", 0.0, 0.3333, 0.2466], ["H", 0.1667, 0.6667, 0.2712], ["H", 0.3333, 0.0, 0.2712], ["H", 0.1667, 0.1667, 0.2712], ["H", 0.3333, 0.5, 0.2712], ["H", 0.5, 0.8333, 0.2712], ["H", 0.5, 0.3333, 0.2712], ["H", 0.6667, 0.6667, 0.2712], ["H", 0.8333, 0.0, 0.2712], ["H", 0.6667, 0.1667, 0.2712], ["H", 0.8333, 0.5, 0.2712], ["H", 0.0, 0.8333, 0.2712], ["H", 0.0, 0.3333, 0.2712], ["La", 0.5165, 0.7412, 0.9278], ["Zr", 0.658, 0.6398, 0.698], ["O", 0.8361, 0.8113, 0.7201], ["O", 0.7216, 0.5682, 0.8399], ["O", 0.696, 0.8572, 0.9624], ["O", 0.481, 0.1764, 0.7294], ["O", 0.6772, 0.3329, 0.6686], ["La", 0.2267, 0.8233, 0.7865], ["O", 0.8422, 0.6628, 0.9626], ["O", 0.7575, 0.0793, 0.8257], ["O", 0.5275, 0.5487, 0.7908], ["O", 0.4868, 0.9824, 0.9609], ["O", 0.3967, 0.8577, 0.9002], ["O", 0.6766, 0.9773, 0.7204], ["O", 0.9932, 0.1245, 0.7395], ["O", 0.3342, 0.1636, 0.6687], ["O", 0.2927, 0.573, 0.9037], ["O", 0.1147, 0.9729, 0.7982], ["Zr", 0.5053, 0.3493, 0.7497], ["La", 0.2312, 0.3672, 0.8766], ["O", 0.7359, 0.2, 0.8956], ["La", 0.6959, 0.0664, 0.7721], ["Zr", 0.1295, 0.4538, 0.8103], ["O", 0.3129, 0.8818, 0.8414], ["O", 0.7597, 0.2647, 0.7367], ["La", 0.2234, 0.4669, 0.7107], ["O", 0.1764, 0.3479, 0.9627], ["Zr", 0.1541, 0.4963, 0.9389], ["O", 0.0799, 0.6089, 0.8315], ["O", 0.0079, 0.3189, 0.9154], ["O", 0.0706, 0.6033, 0.9002], ["O", 0.5534, 0.5738, 0.8934], ["Zr", 0.3337, 0.9838, 0.9316], ["Zr", 0.167, 0.1348, 0.766], ["O", 0.4653, 0.8731, 0.784], ["O", 0.2934, 0.5667, 0.8425], ["O", 0.5023, 0.5061, 0.6691], ["La", 0.0115, 0.7256, 0.7079], ["La", 0.5709, 0.0306, 0.8632], ["O", 0.3471, 0.1569, 0.9599], ["O", 0.0955, 0.2317, 0.8003], ["Zr", 0.2385, 0.6977, 0.8697], ["O", 0.1582, 0.3353, 0.6694], ["Zr", 0.9475, 0.1025, 0.8339], ["O", 0.0531, 0.1077, 0.8741], ["O", 0.1529, 0.8832, 0.9029], ["O", 0.1565, 0.822, 0.961], ["Zr", 0.8734, 0.004, 0.7046], ["Zr", 0.4813, 0.6928, 0.7724], ["La", 0.814, 0.7297, 0.7919], ["O", 0.8389, 0.166, 0.6705], ["Zr", 0.5353, 0.3768, 0.8219], ["O", 0.4894, 0.664, 0.7247], ["La", 0.2223, 0.0323, 0.8588], ["O", 0.8576, 0.8754, 0.8355], ["O", 0.1762, 0.852, 0.6695], ["O", 0.3192, 0.6587, 0.9642], ["O", 0.333, 0.8467, 0.7219], ["O", 0.9969, 0.4904, 0.7235], ["Zr", 0.8643, 0.4518, 0.7619], ["O", 0.8285, 0.1678, 0.9627], ["Zr", 0.4897, 0.8424, 0.6983], ["O", 0.3635, 0.2903, 0.8503], ["O", 0.8736, 0.7887, 0.9033], ["O", 0.4147, 0.1366, 0.8988], ["La", 0.8547, 0.4217, 0.8576], ["O", 0.6695, 0.3239, 0.9625], ["O", 0.3093, 0.3294, 0.7395], ["O", 0.9876, 0.4987, 0.6678], ["O", 0.6849, 0.8861, 0.8863], ["O", 0.9871, 0.4999, 0.9624], ["O", 0.6774, 0.4159, 0.7826], ["O", 0.8226, 0.6608, 0.6686], ["O", 0.0109, 0.0021, 0.962], ["O", 0.1722, 0.986, 0.733], ["Zr", 0.977, 0.7045, 0.9269], ["Zr", 0.8284, 0.3284, 0.6934], ["O", 0.9921, 0.9984, 0.6694], ["O", 0.3409, 0.6681, 0.6703], ["O", 0.7981, 0.4807, 0.91], ["Zr", 0.3323, 0.0347, 0.7014], ["La", 0.8992, 0.0373, 0.924], ["La", 0.5401, 0.3831, 0.9248], ["O", 0.9206, 0.3692, 0.7948], ["O", 0.2496, 0.5798, 0.774], ["O", 0.6895, 0.5107, 0.7261], ["O", 0.6945, 0.8426, 0.776], ["Zr", 0.7298, 0.7301, 0.8709], ["O", 0.6175, 0.2618, 0.8397], ["O", 0.665, 0.827, 0.6702], ["O", 0.9808, 0.6751, 0.765], ["Zr", 0.8179, 0.3138, 0.9329], ["O", 0.5004, 0.5144, 0.9613], ["O", 0.0197, 0.322, 0.8491], ["O", 0.3869, 0.2313, 0.7876], ["O", 0.488, 0.9965, 0.6696]]}, "definitions": "The barrier for holes is the channel's valence edge less the insulator's, and that for electrons is the insulator's conduction edge less the channel's. By our own rule, the glass's valence edge passes over one filled level for every 20 anions, which in oxides usually puts it 0.2 to 0.7 eV under the highest, and with nitrogen can put it further. Its conduction edge passes over up to as many empty levels that are spread over fewer than ten atoms.", "run_times": ["r²SCAN and HSE06 on the channel's crystal (8 atoms): 8 s on 16 vCPUs (Intel Xeon).", "melt, quench and vibrations of the glass with PET-MAD, 6 runs (98 atoms): 708 to 824 s each on 4 vCPUs (Intel Xeon).", "r²SCAN relaxation of the glass in the DFT code, 6 runs (98 atoms): 171 to 575 s each on 16 vCPUs (AMD EPYC, Intel Xeon).", "levels of the glass in the DFT code, once with HSE06 and twice with dielectric-dependent PBE0, 6 runs (98 atoms): 228 to 655 s each on 16 vCPUs (AMD EPYC, Intel Xeon).", "melt and quench of the insulator on the channel with PET-MAD, 10 runs (264 atoms): 889 to 1,684 s each on 16 vCPUs (AMD EPYC, Intel Xeon).", "r²SCAN relaxation of the stack in the DFT code, 10 runs (360 atoms): 170 to 428 s each on 16 vCPUs (AMD EPYC, Intel Xeon)."]}